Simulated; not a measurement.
{"formula": "ErVO4", "space_group": "I4_1/a", "property": "dielectric response", "method": {"name": "r²SCAN perturbation theory, at 0 K", "program": "our DFT code", "known_error": "In our tests against measurements, in r²SCAN, electronic permittivities under 5, in transition metals' compounds, were typically 10% off (4 crystals), and static ones under 20 were 4% off (85, mostly measured at room temperature); in oxides with 4f in the core, three electronic ones were within 7% and four static ones under 30 were 1 to 22% off."}, "notes": ["The indices and the reflectance, at normal incidence, hold well below the gap and above the vibrations, and the polarisability is by Clausius and Mossotti's relation. A single permittivity is a mean over directions, and the single index and the reflectance follow from the mean electronic permittivity. The principal indices are listed lowest first, and the birefringence is their spread.", "Tensors have x along a and y in the plane of a and b, and a Born tensor is that of the atom at its site's listed position, with a row for each direction of the field.", "The listed frequencies are harmonic, at Γ and transverse, with each degenerate set given once. Stability away from Γ wasn't calculated.", "The remaining notes are on the crystal's structure and ground state.", "The measured crystal that matches it was made under high pressure, and may be only metastable at normal pressure.", "A real form can lie above another if it is made at high pressure or temperature. DFT can also misrank two forms, as r²SCAN puts rutile above anatase, and hcp Co above bcc.", "Er is calculated as trivalent, with its 4f electrons held in the core, so their moment and levels are left out. Its PAW file is pslibrary's, regenerated with an added f projector that was set by agreement with VASP.", "The gap in r²SCAN is usually too narrow, but the 4f levels that are left out, above all Pr's and Tb's, can really lie inside a wide gap, and make the real one narrower still."], "structure": {"origin_choice": 2, "cell": {"a": 4.989, "c": 11.062}, "sites": [["Er", "4a", 0, 0.25, 0.125], ["V", "4b", 0, 0.25, 0.625], ["O", "16f", 0.1478, 0.0052, 0.294]], "relaxed_in": "r²SCAN", "starting_structure": "a measured one from the Crystallography Open Database"}, "values": {"static_permittivity": 15.5, "electronic_permittivity": 4.67, "ionic_permittivity": 10.8, "refractive_index": 2.16, "principal_refractive_indices": [2.092, 2.195, 2.195], "birefringence": 0.103, "reflectance_below_the_gap": 0.135, "electronic_polarisability_Å3_per_formula_unit": 9.04, "static_permittivity_tensor": [[17.3, 0, 0], [0, 17.3, 0], [0, 0, 11.9]], "electronic_permittivity_tensor": [[4.82, 0, 0], [0, 4.82, 0], [0, 0, 4.38]], "born_charges_e": [{"site": "Er", "mean": 4.49, "tensor": [[4.63, 0.2, 0], [-0.2, 4.63, 0], [0, 0, 4.2]]}, {"site": "V", "mean": 4.44, "tensor": [[4.63, -0.33, 0], [0.33, 4.63, 0], [0, 0, 4.05]]}, {"site": "O", "mean": -2.23, "tensor": [[-1.88, -0.95, 0.41], [-1.01, -2.75, 0.88], [0.3, 0.92, -2.06]]}], "infrared_active_frequencies_cm-1": [166, 177, 224, 270, 366, 489, 737, 748], "permittivity_that_each_adds": [5.26, 1.08, 0.99, 0.76, 0.58, 0.12, 0.54, 1.47], "other_optical_frequencies_cm-1": [117, 139, 187, 210, 255, 323, 332, 353, 378, 433, 446, 511, 764, 821, 831, 849], "highest_polar_longitudinal_frequency_cm-1": 920}, "measured": ["Measured on ErVO4 (I41/amd): highest zone-centre phonon 890 cm⁻¹ (Raman)."], "ground_state": {"method": "r²SCAN", "program": "our DFT code", "energy_above_hull_meV_per_atom": 22, "magnetic_order_without_4f_moments": "none"}, "notes_on_the_results": {"notes": ["Of the 10.8 that the ions add to the mean permittivity, 5.26 comes from the vibration at 166 cm⁻¹ (kinetic energy 67% O and 27% Er), 1.47 from that at 748 cm⁻¹ (63% O and 37% V) and 1.08 from that at 177 cm⁻¹ (40% V, 38% Er and 22% O). The polar vibrations' mean frequency, weighted by what each adds and taken over inverse squares, is 203 cm⁻¹.", "The lowest optical vibration's kinetic energy is 96% Er, and the highest one's 100% O.", "The structure's symmetry forbids piezoelectricity.", "The remaining notes are on the crystal's structure and ground state.", "The crystal lies 22 meV per atom above another structure of this formula, a measured one (COD 1527109) in space group I4_1/amd."]}, "run_times": {"this_property": ["Our DFT code, r²SCAN DFPT Γ-point phonons, permittivity and Born charges with their ground state (12 atoms, 75 k-points): 2.4 min on 16 vCPUs (Intel Xeon)."]}}